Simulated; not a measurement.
{"formula": "BaSrMnSe3", "space_group": "Pnma", "property": "Bader charges", "method": {"name": "r²SCAN+rVV10, with Bader's analysis of the density", "program": "our DFT code", "known_error": "In our tests on over 100 crystals, our DFT code's and VASP's mean charges of an element differed by 0.01 e in the median, and by about 0.3 e at most, in perchlorates, where our DFT code's match a calculation with all the electrons."}, "notes": ["A Bader charge is not an oxidation state: in a salt it's usually smaller, and in an alloy it also counts how the atoms share the space.", "Our own script averages the atoms' charges, and gives any maximum of the density on a bond between two like atoms of a non-metal or metalloid to those atoms.", "The remaining notes are on the crystal's structure and ground state.", "Without a U, the gap in r²SCAN+rVV10 of a compound with moments on an open d shell can be several times too narrow.", "r²SCAN+rVV10 can choose the wrong magnetic order, or give one to a crystal that really has none."], "caution": "The crystal's structure or ground state is in some doubt; see the notes after the results.", "structure": {"cell": {"a": 9.051, "b": 4.428, "c": 17}, "sites": [["Ba", "4c", 0.0784, 0.25, 0.2082], ["Sr", "4c", 0.2514, 0.25, 0.9574], ["Mn", "4c", 0.1254, 0.25, 0.6313], ["Se", "4c", 0.0028, 0.25, 0.4024], ["Se", "4c", 0.1869, 0.25, 0.7764], ["Se", "4c", 0.371, 0.25, 0.563]], "relaxed_in": "r²SCAN+rVV10", "starting_structure": "a calculated one from the Open Quantum Materials Database"}, "values": {"mean_charges_e": {"Ba": 1.43, "Sr": 1.52, "Mn": 1.04, "Se": -1.33}, "mean_basin_volumes_Å3": {"Ba": 26.7, "Sr": 20.0, "Mn": 14.4, "Se": 36.4}}, "ground_state": {"method": "r²SCAN+rVV10", "program": "our DFT code", "energy_above_hull_meV_per_atom": 21, "magnetic_order": "antiferromagnetic"}, "notes_on_the_results": {"notes": ["The remaining notes are on the crystal's structure and ground state.", "Another structure of this formula, one from OQMD in space group Pnma too but with its atoms arranged differently, lies 9 meV per atom below the crystal."]}, "run_times": {"this_property": ["Our DFT code, r²SCAN+rVV10 single point with Bader charges (48 atoms, 36 k-points, spin-polarised): 6.7 min on 16 vCPUs (AMD EPYC)."]}}